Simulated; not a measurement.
{"formula": "KHgZnF6", "space_group": "P-31c", "property": "magnetic ground state among collinear orders", "method": {"name": "r²SCAN", "program": "dft", "known_error": "On oxides and halides that come out as metals without a U in our tests, it told rightly whether a magnet has a net moment or is an antiferromagnet in 25 of 44, and gave moments to 32 of 38 that have no magnetic order. Its competing phases and elements may have used any of our builds. Put on one zero, their energies agreed within 0.13 meV per atom in nine of ten, but about one magnetic run in fifty ended in another state."}, "notes": ["The moments are spins alone, and a site's is that within a sphere whose radius is about 0.4 of its atom's shortest bond.", "The values with spin–orbit coupling rest on a further run, with no atom moved and the spins started along c. All the others leave it out.", "Without a U, r²SCAN can turn an insulating oxide or halide with moments into a metal.", "r²SCAN can give a metal moments that are too large, or that the real one lacks, and can choose the wrong order."], "caution": "Some of these results are doubtful; see the notes after them.", "values": {"magnetic_order": "ferromagnetic", "kind_of_order_is_decided_in_this_method": false, "net_moment_μB_per_formula_unit": 1.0, "magnetisation_T": 0.077, "site_moments_μB": {"Hg": 0.24, "Zn": 0.08, "F": 0.12}, "spin_polarisation_at_fermi_level_percent": -100, "whole_band_gap_of_the_insulating_spin_eV": 4.25, "with_spin_orbit": {"sizes_of_spin_moments_μB": {"Hg": 0.25}, "net_spin_moment_μB_per_formula_unit": 0.98}, "without_it_on_the_same_k_points": {"sizes_of_spin_moments_μB": {"Hg": 0.24}, "net_spin_moment_μB_per_formula_unit": 1.0}, "list_of_orders": [{"order": "parallel spins", "energy_meV_per_magnetic_atom": 0}, {"order": "spins opposed in none of the Hg–Hg pairs at 5.66 Å and half at 6.37 Å", "energy_meV_per_magnetic_atom": 0.1}, {"order": "spins opposed in none of the Hg–Hg pairs at 5.66 Å and all at 6.37 Å", "energy_meV_per_magnetic_atom": 0.2}, {"order": "spins opposed in 2/3 of the Hg–Hg pairs at 5.66 Å and 2/3 at 6.37 Å", "energy_meV_per_magnetic_atom": 35}]}, "structure": {"cell": {"a": 5.665, "c": 10.934}, "sites": [["K", "2b", 0, 0, 0], ["Hg", "2c", "1/3", "2/3", 0.25], ["Zn", "2d", "2/3", "1/3", 0.25], ["F", "12i", 0.0266, 0.3887, 0.6479]], "relaxed_in": "r²SCAN", "starting_structure": "a calculated one from the Alexandria database"}, "ground_state": {"method": "r²SCAN", "program": "dft", "energy_above_hull_meV_per_atom": 75}, "notes_on_the_results": {"notes": ["By their coarse meshes of k-points, the list's energies can be several meV off.", "The polarisation is averaged over about 0.1 eV, and is negative since it favours the minority spin.", "The magnetic order is undecided, since the lowest states are too close to rank with confidence. One of them has opposed spins and no net moment, and the values are for another.", "This is the lowest state found from nine collinear starts. The list's distances and energies, per Hg, are from rougher runs with fewer k-points, on the structure relaxed from parallel spins. The list leaves out further states, from +35 up.", "The Hg ions lie on a symmetry axis and, by a rough count from the net moment, may have their d level partly filled. Uniform strains that split it led to no clearly lower state, but no run started from a Jahn–Teller distortion that alternates from ion to ion. So r²SCAN could have missed a gap that needs such a distortion, or an order of the orbitals or charges.", "It is a half-metal, with its gap in the majority spin."]}}